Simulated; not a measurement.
{"formula": "AuBrF6", "space_group": "P2_1", "property": "Mössbauer parameters", "of": {"nucleus": "197Au"}, "method": {"name": "r²SCAN+rVV10", "program": "dft", "known_error": "Those of linear gold(I) were 11 to 38% too small, and those of square-planar gold(III) up to 1.9 mm/s off, most of all where the measured one is near zero."}, "notes": ["Spin–orbit coupling is left out, which can move the gradients at and beside Au. In our tests it moved some heavy elements' by next to nothing, and Bi's in Bi₂Se₃ by over half.", "The remaining notes are on the crystal's structure and ground state.", "In our tests on compounds of Rh, Ir, Pd, Pt or Au with oxygen or a halogen, the gap in r²SCAN+rVV10 was typically 30 to 50% narrower than HSE06's, which may itself be too wide."], "structure": {"cell": {"a": 5.158, "b": 5.658, "c": 8.436, "beta": 99.61}, "sites": [["Au", "2a", 0.2521, 0, 0.4056], ["Br", "2a", 0.0317, 0.9854, 0.8312], ["F", "2a", 0.1743, 0.8181, 0.2033], ["F", "2a", 0.1994, 0.7143, 0.871], ["F", "2a", 0.2069, 0.7257, 0.5302], ["F", "2a", 0.3013, 0.2798, 0.2745], ["F", "2a", 0.3076, 0.1446, 0.9267], ["F", "2a", 0.3293, 0.1866, 0.596]], "relaxed_in": "r²SCAN+rVV10", "starting_structure": "a calculated one from the Materials Project"}, "values": {"sites": {"Au": {"isomer_shift_mm_per_s": null, "quadrupole_splitting_mm_per_s": -2.9, "Vzz_1e21_V_per_m2": -27.3, "asymmetry": 0.06, "Vzz_axis": "at 88° to its shortest bond (to F)"}}}, "ground_state": {"method": "r²SCAN+rVV10", "program": "dft", "energy_above_hull_meV_per_atom": 0, "magnetic_order": "none"}, "notes_on_the_results": {"notes": ["The parameters are for atoms at rest. Velocities are for the γ ray of 77.3 keV. The splitting has the sign of eQVzz, for the ground level's tabulated quadrupole moment Q of +547 mb (Stone, IAEA, INDC(NDS)-0833, 2021).", "At Au the isomer shift comes out as −1.00 mm/s.", "By Löwdin's projections in the DFT code, Au's d orbitals hold 8.82 electrons, and dxy + dx²−y² − (dxz + dyz)/2 − dz² is −0.91, with z along the axis of Vzz. These counts move charge from anions to cations, so they compare only between sites with like neighbours, and to about 0.03 electron. A positive imbalance makes Vzz more positive, but uneven p orbitals, which aren't counted, often outweigh it.", "The isomer shift is against a source in Pt, from the density at the nucleus by a straight line that is fitted to the measured shifts of 12 sites. It misses those by nearly a fifth of their range, so the shift isn't given as a value."]}, "run_times": {"this_property": ["r²SCAN+rVV10 single point with electric field gradients (16 atoms, 168 k-points): 51 s on 4 vCPUs (Intel Xeon).", "r²SCAN+rVV10 single point (16 atoms, 168 k-points): 22 s on 16 vCPUs (AMD EPYC).", "Together these used 9.3 vCPU-minutes."]}}